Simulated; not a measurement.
{"formula": "MnGa2O4", "space_group": "Fd-3m", "property": "surface energy and band edges", "of": {"face": "(1 0 0)", "termination": "half a plane of Mn, with 2 O at 0.94 Å beneath it as cut"}, "method": {"name": "r²SCAN+U (U = 1.7 eV on Mn) on a slab, with HSE06 for the band edges that are marked so", "program": "dft", "known_error": "Magnets with a gap are untested, and on ten faces of other crystals ionisation energies were on average 0.8 eV too low in r²SCAN and 0.4 eV off in HSE06, and up to 1.7 and 1.1 too low. No slab in those tests had a U."}, "notes": ["The slab was started in the crystal's magnetic order, and no other was tried at the face.", "The band edges are the crystal's own, and leave out the face's states in the gap.", "The moments are sizes, for each element's outermost atoms, however deep those lie. Each is within a sphere whose radius is about 0.4 of its atom's shortest bond, so a change in that bond at the face changes the value by that alone.", "The cut leaves half of one plane on each side, and a face that ends in a whole plane can have very different values.", "The cut breaks 11.2 Ga–O (2.00 Å) and 5.6 Mn–O (2.04 Å) bonds per nm², for the two new faces together.", "With a U, the d or f electrons at a face may have several states, and no other was sought.", "The slab is bare and stoichiometric. A learned potential (PET-OMat) chose its cut and starting positions, from which r²SCAN+U relaxed it, with its middle held. A reconstruction may have been missed.", "The remaining notes are on the crystal's structure and ground state.", "In our tests on oxides of divalent Mn or Ni, the gap in r²SCAN with a U was mostly too narrow, by up to 1.8 eV.", "r²SCAN+U can choose the wrong magnetic order, or give one to a crystal that really has none."], "caution": "Some of these results are doubtful; see the notes after them.", "values": {"surface_energy_J_per_m2": 1.31, "ionisation_energy_eV": 5.44, "electron_affinity_eV": 3.17, "ionisation_energy_hse06_eV": 5.98, "electron_affinity_hse06_eV": 2.78, "gap_at_face_eV": 2.12, "filled_surface_states_above_valence_top_eV": 0.15, "tensile_surface_stress_averaged_over_directions_N_per_m": 1.8, "outer_atoms_move_out_from_slab_middle_A": {"Mn": -0.6}, "moment_within_spheres_of_topmost_atoms_μB": {"Mn": 4.02}, "their_moment_within_spheres_in_the_crystal_μB": {"Mn": 4.05}}, "structure": {"origin_choice": 2, "cell": {"a": 8.454}, "sites": [["Mn", "8a", 0.125, 0.125, 0.125], ["Ga", "16d", 0.5, 0.5, 0.5], ["O", "32e", 0.2642, 0.2642, 0.2642]], "relaxed_in": "r²SCAN+U (U = 1.7 eV on Mn)", "starting_structure": "a calculated one from the Open Quantum Materials Database", "slab": {"atoms": 140, "thickness_A": 21.1, "surface_cell": {"a": 8.45, "b": 8.45, "gamma": 90.0}}}, "ground_state": {"method": "r²SCAN+U", "program": "dft", "energy_above_hull_meV_per_atom": 0, "magnetic_order": "antiferromagnetic"}, "notes_on_the_results": {"notes": ["Relaxing moves Mn atoms by up to 1.2 Å, so the values are of a face that has rearranged, and may no longer end as it was cut."]}, "run_times": {"this_property": ["The learned potential PET-OMat, first guess at the structure, which DFT may not use (14 atoms): 10 s on 4 vCPUs (AMD EPYC).", "The learned potential PET-OMat, screening and relaxations of candidate slabs, 4 runs (at most 96 atoms): from 69 s (1 face) to 5.7 min (7 faces) on 16 vCPUs, summing to 11 min.", "r²SCAN+U relaxation in a fixed cell, 6 runs (spin-polarised, cell with vacuum): from 44 s (56 atoms, 6 k-points, 5 steps) to 7.9 min (140 atoms, 12 k-points, 6 steps) on 16 vCPUs (AMD EPYC), summing to 18 min.", "r²SCAN+U single point, 21 runs (spin-polarised): from 27 s (56 atoms, 6 k-points, cell with vacuum) to 26 min (84 atoms, 70 k-points, cell with vacuum) on 16 vCPUs (AMD EPYC), summing to 91 min.", "r²SCAN+U single point, 5 runs (spin-polarised): from 22 s (14 atoms, 80 k-points) to 58 s (14 atoms, 240 k-points) on 4 vCPUs (AMD EPYC), summing to 2.8 min.", "r²SCAN+U single point with band energies, 3 runs (spin-polarised, cell with vacuum): from 3.9 min (84 atoms, 20 k-points, bands at 22 k-points) to 11 min (140 atoms, 15 k-points, bands at 18 k-points) on 16 vCPUs (AMD EPYC), summing to 21 min.", "r²SCAN+U single point with band energies (14 atoms, 4×4×4 k-mesh, bands at 1 k-point, spin-polarised): 11 s on 4 vCPUs (AMD EPYC).", "HSE06 single point with band energies (14 atoms, 4×4×4 k-mesh, bands at 1 k-point, spin-polarised): 34 s on 16 vCPUs (AMD EPYC).", "HSE06 single point, 3 runs (spin-polarised, cell with vacuum): from 3.4 min (56 atoms, 6 k-points) to 12 min (84 atoms, 6 k-points) on 16 vCPUs (AMD EPYC), summing to 19 min.", "Together these used 43 vCPU-hours.", "These runs were for 7 cuts of its faces together."]}}